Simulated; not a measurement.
{"formula": "NaPdF4", "space_group": "P2_1/c", "property": "a calculation that gave no result", "of": {"calculation": "magnetocrystalline anisotropy", "settings": {"functional": "r2SCAN", "self-consistent": false}}, "method": {"name": "magnetocrystalline anisotropy, for the crystal as relaxed in r²SCAN", "program": "dft"}, "notes": ["The remaining notes are on the crystal's structure and ground state.", "r²SCAN can choose the wrong magnetic order, or give one to a crystal that really has none."], "caution": "The crystal's structure or ground state is in some doubt; see the notes after the results.", "structure": {"cell": {"a": 5.89, "b": 4.936, "c": 5.946, "beta": 109.65}, "sites": [["Na", "2a", 0, 0, 0], ["Pd", "2d", 0.5, 0, 0.5], ["F", "4e", 0.1879, 0.1706, 0.3727], ["F", "4e", 0.3624, 0.7363, 0.673]], "relaxed_in": "r²SCAN", "starting_structure": "a calculated one from the Open Quantum Materials Database"}, "ground_state": {"method": "r²SCAN", "program": "dft", "energy_above_hull_meV_per_atom": 11, "magnetic_order": "antiferromagnetic"}, "notes_on_the_results": {"notes": ["The anisotropy is not settled, since second variation couldn't be solved, and self-consistent runs alone aren't made for an order of so low a symmetry. The finest k-mesh has 90 points, with a smearing of 0.05 eV.", "The remaining notes are on the crystal's structure and ground state.", "Without a U, the gap in r²SCAN of a compound with moments on an open d shell can be several times too narrow."]}, "run_times": {"this_calculation": ["r²SCAN single point with force-theorem magnetic anisotropy, stopped by an error (12 atoms, 90 k-points, spin-polarised): 60 s on 16 vCPUs (Intel Xeon).", "r²SCAN single point (12 atoms, 90 k-points, spin-polarised): 36 s on 16 vCPUs (Intel Xeon).", "pymatgen, Ewald sums of magnetic dipoles: 1 s on 4 vCPUs (AMD EPYC).", "Together these used 26 vCPU-minutes."]}}